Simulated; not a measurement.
{"formula": "YCuW2O8", "space_group": "P-1", "property": "orbital make-up of the electronic states", "method": {"name": "r²SCAN, with Löwdin's projections of the states", "program": "our DFT code", "known_error": "In our tests on 61 crystals, our DFT code and VASP agreed within 0.05 eV on a centre and 1 point on a share nine times in ten, but another choice of orbitals often changes a share by 10 to 60% of itself, and typically moves a centre by 0.1 eV, or by 0.3 for an early metal's d and 0.7 for a metal's p."}, "notes": ["Our DFT code projects the states on free atoms' orbitals, made orthogonal by Löwdin's method, and our own script averages over energy, so counts and shares are approximate.", "A shell's centre is the mean energy of the middle 80% of its filled states, over all its element's atoms, and its marks are the means around their 10% and 90% points. Its count includes its share of the bonds, so a formally empty shell has one too.", "What a shell has below the lowest energy that is counted, as in the 2s bands of N, O and F, is left out, so its count can be short.", "Energies are from the valence-band top, and states are counted down to −12 eV. A shell may have gaps between its marks, so its centre is a mean and needn't be a level. Weight in a distant band can pull a mark far out, and the centre too.", "The shares of the highest filled and the lowest empty state are means over any states that are degenerate with them. Those within 0.3 eV can differ, since a flatter band nearby can outweigh that state.", "The rest of the states lies in shells that aren't named, such as most elements' outer s, or in no orbital, as between the atoms. Most metals' empty p shells aren't projected on, so their neighbours' counts and shares take in part of that weight.", "The d shell of Y is wide enough to take in part of the neighbours' states, so its weight in the filled states can be too high.", "These states are calculated without spin–orbit coupling, which would split W 5d.", "The remaining notes are on the crystal's structure and ground state.", "A real form can lie above another if it is made at high pressure or temperature. DFT can also misrank two forms, as r²SCAN puts rutile above anatase, and hcp Co above bcc.", "r²SCAN binds monovalent Cu in oxides too weakly against divalent Cu and the metal, by about 0.1 eV for each Cu atom in our test against measurement. So it makes Cu₂O unstable against CuO and Cu, though the real one is stable.", "r²SCAN puts Cu's and Ag's filled d levels too high, so such a compound's gap is typically 0.8 to 1.5 eV too narrow, and can close."], "values": {"filled_shells": {"Y 4d": {"electrons_per_atom": 1.0, "centre_eV": -5.47, "lower_mark_eV": -7.4, "upper_mark_eV": -3.5}, "Cu 3d": {"electrons_per_atom": 9.6, "centre_eV": -0.82, "lower_mark_eV": -2.7, "upper_mark_eV": -0.3}, "W 5d": {"electrons_per_atom": 3.1, "centre_eV": -6.45, "lower_mark_eV": -7.8, "upper_mark_eV": -4.1}, "O 2p": {"electrons_per_atom": 4.9, "centre_eV": -4.88, "lower_mark_eV": -7.4, "upper_mark_eV": -3.2}}, "shares_within_0.3_eV_of_the_valence_band_top_percent": {"Cu 3d": 69, "O 2p": 13, "W 5d": 5, "the rest": 13}, "shares_within_0.3_eV_of_the_conduction_band_bottom_percent": {"W 5d": 65, "O 2p": 20, "Y 4d": 8, "Cu 3d": 1, "the rest": 5}, "shares_of_the_highest_filled_state_percent": {"Cu 3d": 65, "O 2p": 19, "W 5d": 2, "the rest": 14}, "shares_of_the_lowest_empty_state_percent": {"W 5d": 68, "O 2p": 17, "Y 4d": 11, "the rest": 4}}, "structure": {"cell": {"a": 4.999, "b": 6.013, "c": 6.038, "alpha": 109.63, "beta": 91.91, "gamma": 113.15}, "sites": [["Y", "1a", 0, 0, 0], ["Cu", "1f", 0.5, 0, 0.5], ["W", "2i", 0.2438, 0.4798, 0.6713], ["O", "2i", 0.0068, 0.2549, 0.7867], ["O", "2i", 0.0324, 0.6935, 0.6685], ["O", "2i", 0.4569, 0.2957, 0.5241], ["O", "2i", 0.4906, 0.2663, 0.0717]], "relaxed_in": "r²SCAN", "starting_structure": "a calculated one from the Materials Project"}, "ground_state": {"method": "r²SCAN", "program": "our DFT code", "energy_above_hull_meV_per_atom": 21, "magnetic_order": "none"}, "notes_on_the_results": {"notes": ["The remaining notes are on the crystal's structure and ground state.", "Another structure of this formula, a measured one (COD 2002699) in space group P2/c, lies 6 meV per atom below the crystal."]}, "run_times": {"this_property": ["Our DFT code, r²SCAN single point with density of states (12 atoms, 150 k-points, 1,320-point k-mesh for the density of states): 29 s on 16 vCPUs (AMD EPYC)."]}}